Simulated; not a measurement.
{"formula": "HfGe2", "space_group": "Cmcm", "property": "barrier to an atom's migration", "of": {"atom": "Ge", "mechanism": "vacancy", "path": "the easiest that leads in all three directions"}, "method": {"name": "r²SCAN in a supercell, on paths from nudged elastic bands in the learned potential PET-MAD", "program": "The DFT code, with UPET 0.3.1 and ASE 3.30 for the paths", "known_error": ""}, "notes": ["The barrier is the least energy, above the lowest form of one isolated vacancy, at which the hops that were found join into one network in three directions. The energy to make the vacancy, its binding to other defects, and zero-point motion are left out.", "The supercell has 54 atoms and repeats every 9.4 Å, with the crystal's lattice held. The vacancy is neutral, since the crystal is a metal.", "The potential's own figures and the size corrections come from structures that the learned potential PET-MAD relaxed and DFT didn't. The potential was trained on r²SCAN.", "Each energy has its own size correction, for the strain between the defect and its periodic copies, which the potential finds in a cell of 324 atoms.", "An element's sites are numbered in the order in which the structure lists them.", "The search follows a limited number of forms and hops, and can miss a lower path.", "Fixed settings of the search for hops, unless a run says otherwise: BFGS relaxes the defect's forms to 0.015 eV/Å or for 150 steps, whichever comes first. Each hop is first relaxed halfway along, in up to 5 of the roomiest ways past the atoms in between. Only hops that may bear on a barrier, and a few more, get a band, by one of those ways. Another way gets one only if its middle lies below that band's top, so a lower way can be missed. A band starts with 5 to 9 images between its ends, and has springs of 1 eV/Å² and the improved tangent. FIRE moves it to 0.3 eV/Å or for 25 steps, and then, with its top image climbing and looser limits for the others, to 0.04 eV/Å or for 80 steps. A band that passes a resting place is split there. A top image that hasn't settled is then moved on its own, by BFGS. A hop is given up if its ends relax to other places, if over 0.12 eV/Å is left on its top image, or if an atom jumps over 2.2 Å between images. In a larger cell BFGS relaxes each form and saddle to 0.01 eV/Å or for 110 steps, with a saddle kept from moving along its unstable mode, or along its band if none is found. It counts as lost there if its fastest atom's distance to one of its 4 nearest neighbours changes by over 0.3 Å. Any band still running 120 minutes into the search is stopped, and so is any relaxation at 180 minutes.", "Fixed settings of the denser bands in PET-MAD: up to 12 hops that still have no saddle, and may decide the easiest path or the barrier that was asked for, get such bands from two starts, and keep the lower. Those have 7 to 35 images between their ends, whatever number the run has set, and springs of 5 eV/Å². FIRE moves them whole for up to 250 steps, and only then do their top images climb, by BFGS. They are given up 220 minutes into the search, and in this potential the search's other two limits on time are 180 minutes longer than usual.", "Fixed settings of DFT's correction of a hop: it takes up to 10 quasi-Newton steps, which start from the potential's force constants and move no atom over 0.2 Å. They end once the next is predicted to change the energy by under 0.02 eV, or 0.06 after the last that is allowed, and that change is added. A saddle whose first forces reach 0.15 eV/Å (rms) is also tested by a step off it, if any step is left.", "The values leave out spin–orbit coupling."], "structure": {"cell": {"a": 3.788, "b": 15.046, "c": 3.747}, "sites": [["Hf", "4c", 0, 0.1065, 0.25], ["Ge", "4c", 0, 0.4409, 0.25], ["Ge", "4c", 0, 0.7499, 0.25]], "relaxed_in": "r²SCAN", "starting_structure": "a measured one from the Crystallography Open Database"}, "values": {"barrier_in_all_three_directions_eV": 1.84, "hops_calculated_in_DFT": [{"between": "Ge1 and Ge2", "length_Å": 3.44, "direction": "in the ab plane", "saddle_above_the_lowest_form_eV": 1.84}, {"between": "Ge1 and Ge2", "length_Å": 3.43, "direction": "in the bc plane", "saddle_above_the_lowest_form_eV": 1.88}], "neighbours_of_the_moving_atom": {"at_the_limiting_saddle": "2 Ge at 2.41 Å and 2 Hf at 2.66 Å", "nearest_other_atom_there": "Ge at 2.84 Å", "nearest_Ge_there_had_they_not_moved": "2.25 Å", "nearest_Ge_when_it_is_on_its_lattice_site": "4 at 2.66 Å"}, "size_correction_in_the_barrier_eV": -0.04, "by_the_learned_potential_alone": {"barrier_in_all_three_directions_eV": 1.62, "energies_along_the_limiting_hop_without_size_correction_eV": [0.0, 0.3, 1.13, 1.66, 1.35, 0.8, 0.49, 0.37, 0.33], "limiting_hop_bows_by_Å": 0.4}}, "ground_state": {"method": "r²SCAN", "program": "dft", "energy_above_hull_meV_per_atom": 0, "magnetic_order": "none"}, "notes_on_the_results": {"notes": ["As the potential relaxes it, without DFT, the vacancy is lowest at Ge1. It is 0.26 eV higher at Ge2.", "The path also needs 2 other kinds of hop, with lower saddles, which this calculation left to the potential. Only hops between Ge's own sites were tried, though in an alloy a path through another element's may be lower.", "On the potential's vacancy and saddle, r²SCAN found forces of 0.12 eV/Å (rms). Relaxing them in r²SCAN moved atoms by up to 0.13 Å. That took 1 step for the vacancy and 1 step for the saddle.", "Of 10 candidate hops, the potential has a finished band for 4. The search dropped 1 of the 10 beforehand, for lying over about 5 eV halfway or for sliding to another resting place. With no correction for the cell's size, it has the limiting hop's top at 1.66 eV. The lowest hops that this calculation left to the potential are one from Ge1 to Ge1, of 2.58 Å in the bc plane, with its top at 0.27 eV; one from Ge2 to Ge2, of 2.66 Å along ⟨101⟩, at 0.82 eV. Those with no finished band include one from Ge1 to Ge1, of 3.79 Å along a, whose roughly relaxed middle lies at 2.52 eV.", "The easiest path, which crosses the crystal along c, takes 0.14 eV, by a calculation that rests partly on structures which only the potential relaxed.", "In the supercell the potential has 0.27 eV for the saddle that limits its own easiest path, and on the same structures, with no atom moved, a second potential, PET-OMat, has 0.21 eV."]}, "run_times": {"this_property": ["The learned potential PET-MAD, relaxations and nudged elastic bands for a vacancy's hops, then single points of the smaller cell in PET-OMat (53 atoms, at least 4 paths, minima and saddles relaxed again with 323 atoms): 3.3 min on 16 vCPUs (AMD EPYC).", "The learned potential PET-MAD, finite-difference Hessian to precondition DFT's steps, 3 runs (53 atoms): 31 to 42 s each on 4 vCPUs, summing to 1.9 min.", "r²SCAN single point, 7 runs (53 atoms, 60 k-points): 69 s to 1.7 min each on 16 vCPUs (AMD EPYC), summing to 10 min.", "Together these used 3.7 vCPU-hours."]}}